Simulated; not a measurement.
{"formula": "EuMg(CO3)2", "space_group": "R-3", "property": "relaxed structure and formation energy", "method": {"name": "r²SCAN", "program": "dft", "known_error": "On oxides and halides in our tests, it missed measured formation enthalpies by 0.07 eV per atom and volumes by 1% on average. Its competing phases and elements may have used any of our builds. Put on one zero, their energies agreed within 0.13 meV per atom in nine of ten, but about one magnetic run in fifty ended in another state."}, "notes": ["A learned potential took the relaxation's first steps, and DFT finished it. No distortion of lower symmetry was looked for, except any that an order of spins or orbitals brings, so the crystal may be unstable against one.", "The hull is built from a list of measured and predicted phases of these elements, in the same method. Most of those were relaxed by a learned potential and then loosely by DFT, which in a few left the potential's cell as it was.", "Our list of phases has no other structure of this formula, so none was compared.", "r²SCAN can make the volume of a compound of divalent Eu 5% too small.", "r²SCAN can choose the wrong magnetic order, or give one to a crystal that really has none."], "caution": "Some of these results are doubtful; see the notes after them.", "structure": {"cell": {"a": 4.91, "c": 16.433}, "sites": [["Eu", "3a", 0, 0, 0], ["Mg", "3b", 0, 0, 0.5], ["C", "6c", 0, 0, 0.2398], ["O", "18f", 0.0467, 0.4401, 0.9081]], "relaxed_in": "r²SCAN", "before_relaxation": {"source": "a calculated one from the Open Quantum Materials Database", "space_group": "R-3", "cell": {"a": 4.839, "c": 15.735}, "sites": [["Eu", "3a", 0, 0, 0], ["Mg", "3b", 0, 0, 0.5], ["C", "6c", 0, 0, 0.2412], ["O", "18f", 0.0463, 0.4269, 0.9092]]}}, "values": {"formation_energy_eV_per_atom": -2.289, "energy_above_hull_meV_per_atom": 13, "cohesive_energy_eV_per_atom": 5.91, "band_gap_eV": 1.08, "gap_is_direct": false, "least_direct_gap_eV": 1.09, "density_g_per_cm3": 4.3, "volume_Å3_per_atom": 11.44, "magnetic_order": "ferromagnetic", "kind_of_order_is_decided_in_this_method": false, "net_moment_μB_per_formula_unit": 7.0, "dimensions_of_bonding": 3, "is_polar": false, "nearest_neighbours_Å": {"C–O": 1.29, "Mg–O": 2.07, "Eu–O": 2.55}, "neighbours": {"Eu": "6 O at 2.55 Å [EuO₆ octahedron; 6 more O at 3.24 Å]", "Mg": "6 O at 2.07 Å [MgO₆ octahedron]", "C": "3 O at 1.29 Å", "O": "1 C at 1.29 Å, 1 Mg at 2.07 Å and 1 Eu at 2.55 Å"}, "shortest_distances_of_other_pairs_Å": {"Eu–Mg": 3.94}, "lowest_mixture_of_other_formulas": [{"formula": "EuCO3", "space_group": "Pnma", "share_of_atoms": 0.5, "formation_energy_eV_per_atom": -2.392, "structure_is_from": "the Materials Project"}, {"formula": "MgCO3", "space_group": "R-3c", "share_of_atoms": 0.5, "formation_energy_eV_per_atom": -2.211, "structure_is_from": "the Materials Project"}], "energy_above_that_mixture_meV_per_atom": 13}, "notes_on_the_results": {"notes": ["The lowest orders that were compared lie within 1 meV per magnetic atom of each other, so in this method the crystal would order only below about 10 K, if at all, unless other pairs of spins couple more strongly.", "Through its 6 O, Eu shares corners with 6 Mg and 6 C. Through its 6 O, Mg shares corners with 6 Eu and 6 C. Through its 3 O, C shares corners with 3 Eu and 3 Mg.", "The formation energy is relative to distorted bcc Eu (antiferromagnetic in r²SCAN), hcp Mg, graphite and O₂ molecules.", "The relaxed crystal is itself among the listed phases, one built by analogy with a form of CaMgC₂O₆.", "The magnetic order is undecided, since the lowest states are too close to rank with confidence.", "The gap depends on the order: in r²SCAN and on the same k-points, another state, with opposed spins and no net moment, has a gap that is 0.11 eV wider.", "The band gap is indirect, from the zone-boundary point k = (0.5, 0, 0.5) to the zone-boundary point k = (0, 0, 1.5). Both edges of the gap belong to the majority spin. The least direct gap within one spin lies at the zone-boundary point k = (0, 0, 1.5). r²SCAN puts europium's filled 4f states too high, so the real gap may be much wider than r²SCAN's. Here k is in the reciprocal axes of the conventional cell."]}, "run_times": {"relaxation_and_ground_state": ["The learned potential PET-OMat, first guess at the structure, which DFT may not use (10 atoms): 10 s on 4 vCPUs (AMD EPYC).", "r²SCAN single point, 6 runs (spin-polarised): from 9 s (10 atoms, 81 k-points, light settings) to 14 s (10 atoms, 108 k-points, light settings) on 4 vCPUs (Intel Xeon), summing to 68 s.", "r²SCAN single point, 5 runs (spin-polarised): from 10 s (20 atoms, 54 k-points, light settings) to 14 s (20 atoms, 256 k-points) on 16 vCPUs (Intel Xeon), summing to 57 s.", "r²SCAN relaxation (10 atoms, 81 k-points, spin-polarised, 6 steps): 9 s on 16 vCPUs (Intel Xeon).", "r²SCAN single point with band energies, 2 runs (10 atoms, 8×8×8 k-mesh, spin-polarised): 23 s (bands at 138 k-points) and 25 s (bands at 80 k-points) on 16 vCPUs (Intel Xeon).", "Together these used 36 vCPU-minutes."]}}